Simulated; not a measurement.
{"formula": "CaAgAu2", "space_group": "Pmmn", "property": "Bader charges", "method": {"name": "r²SCAN, with Bader's analysis of the density", "program": "our DFT code", "known_error": "In our tests on over 100 crystals, our DFT code's and VASP's mean charges of an element differed by 0.01 e in the median, and by about 0.3 e at most, in perchlorates, where our DFT code's match a calculation with all the electrons."}, "notes": ["A Bader charge is not an oxidation state: in a salt it's usually smaller, and in an alloy it also counts how the atoms share the space.", "Our own script averages the atoms' charges, and gives any maximum of the density on a bond between two like atoms of a non-metal or metalloid to those atoms.", "Electrons between the atoms, as in an electride, count as an atom's unless the density has a maximum there.", "The values leave out spin–orbit coupling."], "values": {"mean_charges_e": {"Ca": 1.42, "Ag": -0.02, "Au": -0.7}, "mean_basin_volumes_Å3": {"Ca": 12.4, "Ag": 19.4, "Au": 24.5}}, "structure": {"origin_choice": 2, "cell": {"a": 4.882, "b": 6.426, "c": 5.146}, "sites": [["Ca", "2a", 0.25, 0.25, 0.1826], ["Ag", "2b", 0.25, 0.75, 0.2097], ["Au", "4e", 0.25, 0.0039, 0.6835]], "relaxed_in": "r²SCAN", "starting_structure": "a calculated one from the Alexandria database"}, "ground_state": {"method": "r²SCAN", "program": "our DFT code", "energy_above_hull_meV_per_atom": 63, "magnetic_order": "none"}, "run_times": {"this_property": ["Our DFT code, r²SCAN single point with Bader charges (8 atoms, 560 k-points): 27 s on 4 vCPUs (AMD EPYC)."]}}